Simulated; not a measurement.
{"formula": "GdNi2GeSi", "space_group": "I4mm", "property": "plasma frequency and Fermi velocity", "method": {"name": "r²SCAN", "program": "The DFT code and BoltzTraP2 26.3.1", "known_error": "In our tests on 28 metals, its plasma frequencies missed the measured ones by 13% in the median and were mostly too high, most of all in the magnets Fe and FeSn, at 1.7 and 2.6 times the measured."}, "notes": ["BoltzTraP2 interpolated the bands from 845 irreducible k-points. The sums over the Fermi surface are at 300 K, without spin–orbit coupling. The plasma frequency is Drude's, unscreened. All electrons are taken to have one mean free path λ, which isn't calculated. Correlations that make electrons heavier are left out.", "These are the figures of the magnetic order that is given, and can change much with that order.", "The remaining notes are on the crystal's structure and ground state.", "r²SCAN can choose the wrong magnetic order in a metal."], "structure": {"cell": {"a": 4.012, "c": 9.652}, "sites": [["Gd", "2a", 0, 0, 0], ["Ni", "4b", 0, 0.5, 0.2442], ["Ge", "2a", 0, 0, 0.3724], ["Si", "2a", 0, 0, 0.6322]], "relaxed_in": "r²SCAN", "starting_structure": "a calculated one from the Open Quantum Materials Database"}, "values": {"plasma_frequency_eV": 4.49, "rms_fermi_velocity_1e5_m_per_s": 4.24, "resistivity_times_mean_free_path_1e-16_ohm_m2": 11.6, "lowest_plasma_frequency_eV": 4.28, "highest_plasma_frequency_eV": 4.87, "resistivity_times_mean_free_path_along_best_axis_1e-16_ohm_m2": 10.9, "resistivity_times_mean_free_path_along_worst_axis_1e-16_ohm_m2": 11.9}, "ground_state": {"method": "r²SCAN", "program": "dft", "energy_above_hull_meV_per_atom": 0, "magnetic_order": "antiferromagnetic"}, "notes_on_the_results": {"notes": ["The plasma frequency is 4.28 eV in the ab plane and 4.87 along c, with a root mean square of 4.49. On their own k-mesh, these sums have 0.67 states per eV and atom at the Fermi level.", "The resistivity times λ is 11.9 × 10⁻¹⁶ Ω m² in the ab plane and 10.9 along c, with a harmonic mean of 11.6."]}, "run_times": {"this_property": ["r²SCAN single point with band energies, 8 runs (10 atoms, 576 k-points, spin-polarised): from 11 s (bands at 60 k-points) to 38 s (bands at 422 k-points) on 16 vCPUs (AMD EPYC), summing to 3.6 min.", "BoltzTraP2, band interpolation and Boltzmann transport, 4 runs (10 atoms, 14 bands): from 7 s (60 irreducible k-points) to 16 s (845 irreducible k-points) on 4 vCPUs (AMD EPYC), summing to 43 s.", "Together these used 60 vCPU-minutes."]}}